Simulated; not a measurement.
{"formula": "Fe2TeSe", "space_group": "P4mm", "property": "magnetic ground state among collinear orders", "method": {"name": "r²SCAN+rVV10", "program": "dft", "known_error": "On insulators without a U in our tests, it told rightly whether a magnet has a net moment or is an antiferromagnet in 124 of 135, missed measured ordered moments by 0.4 μB on average, and gave an order to 9 of 22 that really have none. Its competing phases and elements may have used any of our builds. Put on one zero, their energies agreed within 0.13 meV per atom in nine of ten, but about one magnetic run in fifty ended in another state."}, "notes": ["The moments are spins alone, and a site's is that within a sphere whose radius is about 0.4 of its atom's shortest bond.", "A label such as Te2 counts that element's sites, in the structure's order.", "The values with spin–orbit coupling rest on a further run, with no atom moved and the spins started along c. All the others leave it out.", "In square sheets of Fe in tetrahedra, r²SCAN gives moments that are too large, and often a gap. Real crystals with such sheets are mostly metals, with smaller moments or, as in FeSe and LiFeAs, no magnetic order."], "caution": "Some of these results are doubtful; see the notes after them.", "values": {"magnetic_order": "antiferromagnetic", "kind_of_order_is_decided_in_this_method": true, "net_moment_μB_per_formula_unit": 0.0, "site_moments_μB": {"Fe": [3.08, -3.08], "Te2": [0.15, -0.15]}, "with_spin_orbit": {"sizes_of_spin_moments_μB": {"Fe": 3.07, "Te": {"from": 0.0, "to": 0.15}}}, "without_it_on_the_same_k_points": {"sizes_of_spin_moments_μB": {"Fe": 3.08, "Te": {"from": 0.0, "to": 0.15}}}, "list_of_orders": [{"order": "spins opposed in half of the Fe–Fe pairs at 2.73 Å, all at 3.87 Å, all at 6.10 Å and half at 6.12 Å", "energy_meV_per_magnetic_atom": -234}, {"order": "spins opposed in half of the Fe–Fe pairs at 2.73 Å, all at 3.87 Å, none at 6.10 Å and half at 6.12 Å", "energy_meV_per_magnetic_atom": -233}, {"order": "the ground state's order (spins opposed in half of the Fe–Fe pairs at 2.73 Å, half at 3.87 Å, none at 6.10 Å and half at 6.12 Å)", "energy_meV_per_magnetic_atom": -208}, {"order": "spins opposed in all of the Fe–Fe pairs at 2.73 Å, none at 3.87 Å, none at 6.10 Å and all at 6.12 Å", "energy_meV_per_magnetic_atom": -41}, {"order": "parallel spins", "energy_meV_per_magnetic_atom": 0}]}, "structure": {"cell": {"a": 5.469, "c": 6.096}, "sites": [["Fe", "4d", 0.2671, 0.2671, 0.6122], ["Te", "1a", 0, 0, 0.3409], ["Te", "1b", 0.5, 0.5, 0.2918], ["Se", "2c", 0.5, 0, 0.8534]], "relaxed_in": "r²SCAN+rVV10", "starting_structure": "a calculated one from the Alexandria database"}, "ground_state": {"method": "r²SCAN+rVV10", "program": "dft", "energy_above_hull_meV_per_atom": 0}, "notes_on_the_results": {"notes": ["By their coarse meshes of k-points, the list's energies can be several meV off.", "The crystal's relaxation began in space group P4mm with 4 atoms in the primitive cell, and didn't keep that symmetry.", "Spins are parallel out to 2.55 Å, and opposed in all of the Fe–Fe pairs at 2.92 Å and in none at 3.60 Å.", "This is the lowest state found from 22 collinear starts. The list's distances and energies, per Fe, are from rougher runs with fewer k-points, on one structure from earlier in the search, far from the final one. With the two compared states relaxed and with the full k-points, this state lies 222 meV per Fe below parallel spins. The order that is lowest in the list ends 5.4 meV per Fe above this one. The list leaves out further states, from −40 up.", "Parallel spins gain 14.8 meV per Fe by a distortion that changes the crystal's symmetry, to which an opposed order led, and the comparison allows for that."]}}